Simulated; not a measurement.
{"formula": "TiO2", "space_group": "P4_2/mnm", "property": "a dopant's or impurity's charge states, levels and formation energy", "of": {"defect": "interstitial H"}, "series": ["Guests between the atoms in TiO2 (P4_2/mnm)", "H between the atoms in different crystals"], "results": {"r²SCAN": {"method": {"name": "r²SCAN supercell at one k-point, searched from several starting structures in PBEsol, corrected for its size, and set against HSE06's band edges, with the energies of the states that are stable or nearly so from a larger supercell of 192 atoms", "program": "VASP 6.6.1 for the supercells and the alignment of the band edges, and our DFT code for the host's permittivities, gap in HSE06 and competing phases, with our own scripts for the search, the relaxations and the size correction", "known_error": "As it's run here, this method wasn't tested against measurement for this sort of defect. Formation energies were checked only for 8 interstitial 3d metals in Si, and were 0.43 eV (16%) from measured ones on average, and mostly too low.", "formation_energies": "They are VASP's, all lowered by 0.11 eV, which is our DFT code's difference from it on single points at a charge of +1, each with its own elements. That is because VASP's PAW files here are lighter."}, "values": {"host_band_gap_in_HSE06_eV": 3.38, "stable_charges": [1, 0], "further_charges_may_be_stable": true, "transition_levels": [{"charges": "+1/0", "rests_on": "the carrier's orbital in the distorted cell without it, which avoids self-interaction", "above_valence_band_eV": 3.21, "below_conduction_band_eV": 0.16, "kind": "electron localised at the defect"}], "formation_energy_with_fermi_level_at_valence_band_top_eV": {"+1": -1.96, "0": 1.26}, "formation_energy_with_fermi_level_in_mid_gap_eV": -0.27, "growth_for_these_energies": {"favours_the_defect": "most", "chemical_potentials_from_elements_at_0_K_eV": {"H": -0.71}, "in_equilibrium_with": ["H₂ gas at 1000 K and 1 bar"]}, "unpaired_electrons": {"+1": 0, "0": 1}, "capture_of_a_carrier": {"charge_before": 0, "captures": "hole", "zero_phonon_line_eV": 3.21, "relaxation_energy_eV": 0.66, "mean_phonon_energy_meV": 83, "huang_rhys_factor": 8.0, "classical_barrier_to_nonradiative_capture_eV": 2.46, "emission_peak_if_radiative_eV": 2.55, "emission_width_at_300_K_eV": 0.58}}, "bader_charges": {"method": "Bader's partition of r²SCAN's density in our DFT code, on VASP's structures and spins, in units of e. They are usually much smaller than formal charges.", "by_the_cell's_charge": {"+1": {"guest": 0.61, "nearest_neighbours": [{"element": "O", "count": 1, "mean_charge": -1.27, "in_the_perfect_crystal": -1.19}]}}}, "second_code": {"method": "Our DFT code repeated the stable states in r²SCAN as single points on VASP's structures and spins, with its own PAW files and its own energies of the elements. It then searched each for a lower electronic state, with the spin free and the atoms held. The structures, the band edges, any change in a larger supercell and any hydrogen-like estimate are taken from the first calculation, so those aren't checked. For a localised carrier only the closed shell at its structure was repeated, since its energy is taken from that.", "levels_above_valence_band": {"(+1/0)": {"VASP_eV": 3.21, "dft_eV": 3.25, "difference_as_percent_of_the_gap": 0.9}}, "formation_energy_from_the_elements_in_mid_gap": {"VASP_eV": -0.87, "dft_eV": -0.98, "difference_as_percent": -12.7}, "search_by_charge": {"+1": "It found no state more than 0.05 eV lower."}}}, "HSE06": {"method": {"name": "HSE06 supercell at one k-point, with the atoms relaxed from where r²SCAN left them after a search in PBEsol, and corrected for its size, with r²SCAN's changes of energy in a larger supercell of 192 atoms", "program": "Our DFT code, after the semilocal runs in VASP 6.6.1, with our own scripts for the search, the relaxations and the size correction", "known_error": "As it's run here, this method wasn't tested against measurement for this sort of defect."}, "values": {"host_band_gap_eV": 3.42, "stable_charges": [1, 0], "further_charges_may_be_stable": true, "transition_levels": [{"charges": "+1/0", "above_valence_band_eV": 3.18, "below_conduction_band_eV": 0.24}], "capture_of_a_carrier": {"charge_before": 0, "captures": "hole", "zero_phonon_line_eV": 3.18, "relaxation_energy_eV": 0.8, "mean_phonon_energy_meV": 81, "huang_rhys_factor": 9.9, "classical_barrier_to_nonradiative_capture_eV": 1.75, "emission_peak_if_radiative_eV": 2.37, "emission_width_at_300_K_eV": 0.63}}, "second_code": {"method": "For a random sample, VASP repeated this study in HSE06 with its own PAW files, from the same structures of r²SCAN's, which it relaxed. It shares the host's gap, the step from the supercell's k-point to the valence-band top, the permittivity and r²SCAN's changes in a larger supercell. It tried only the spins that r²SCAN had, and made no search for a lower state.", "levels_above_valence_band": {"(+1/0)": {"dft_eV": 3.18, "VASP_eV": 3.12, "difference_as_percent_of_the_gap": -1.7}}, "formation_energy_from_the_elements_in_mid_gap": {"dft_eV": -1.21, "VASP_eV": -1.15, "difference_as_percent": 4.7}}}, "DD-RSH-CAM": {"method": {"name": "DD-RSH-CAM supercell at one k-point, with the atoms relaxed from where r²SCAN left them after a search in PBEsol, and corrected for its size, with r²SCAN's changes of energy in a larger supercell of 192 atoms", "program": "Our DFT code, after the semilocal runs in VASP 6.6.1, with our own scripts for the search, the relaxations and the size correction", "known_error": "As it's run here, this method wasn't tested against measurement for this sort of defect."}, "values": {"host_band_gap_eV": 4.12, "stable_charges": [1, 0], "further_charges_may_be_stable": true, "transition_levels": [{"charges": "+1/0", "above_valence_band_eV": 3.4, "below_conduction_band_eV": 0.72}], "capture_of_a_carrier": {"charge_before": 0, "captures": "hole", "zero_phonon_line_eV": 3.4, "relaxation_energy_eV": 0.94, "mean_phonon_energy_meV": 83, "huang_rhys_factor": 11.4, "classical_barrier_to_nonradiative_capture_eV": 1.61, "emission_peak_if_radiative_eV": 2.46, "emission_width_at_300_K_eV": 0.68}}, "second_code": {"method": "For a random sample, VASP repeated this study in DD-RSH-CAM with its own PAW files, from the same structures of r²SCAN's, which it relaxed. It shares the host's gap, the step from the supercell's k-point to the valence-band top, the permittivity and r²SCAN's changes in a larger supercell. It tried only the spins that r²SCAN had, and made no search for a lower state.", "levels_above_valence_band": {"(+1/0)": {"dft_eV": 3.4, "VASP_eV": 3.34, "difference_as_percent_of_the_gap": -1.5}}}}}, "agreement": "The functionals r²SCAN, HSE06 and DD-RSH-CAM agree that this defect can turn positive (a donor level), and that it is stable at a charge of +1 and 0. A level counts here however deep it is, and needn't dope the crystal. Further charges may be stable in each. The one level that can be compared is (+1/0): r²SCAN, HSE06 and DD-RSH-CAM put it 95%, 93% and 83% of the way up their gaps, and differ by 12% of the gap. These results aren't independent: the hybrids start from r²SCAN's structures and spins, or from each other's, and try no other charge, and r²SCAN takes HSE06's band edges.", "formation_energy_from_the_elements_in_mid_gap": {"about": "The guest comes from its element at 0 K, and any atom that it replaces returns to its own, so no compound limits their chemical potentials. The Fermi level is in the middle of HSE06's gap, and each method has its own lowest charge there. The elements have r²SCAN's structures and magnetic orders in each method, but for weak moments and moves worth under 0.05 eV, and any change that r²SCAN found in a larger supercell is added in each. Unless it's noted otherwise, the r²SCAN and rev-vdW-DF2 values are VASP's, shifted by our DFT code's difference from it on single points in r²SCAN. The HSE06 value comes from the same code and supercells as its levels, with no dispersion forces. The rev-vdW-DF2 value comes from single points in VASP on r²SCAN's structures and spins, at each charge within 0.5 eV of the lowest in r²SCAN. HSE06's and rev-vdW-DF2's formation energies haven't been checked against measurements.", "r²SCAN": {"program": "VASP, shifted towards our DFT code", "charge": 1, "energy_eV": -0.98}, "HSE06": {"program": "our DFT code", "charge": 1, "energy_eV": -1.21, "by_charge_with_fermi_level_at_valence_band_top_eV": {"+1": -2.92, "0": 0.26}}, "rev-vdW-DF2": {"program": "VASP, shifted towards our DFT code", "charge": 1, "energy_eV": -0.86}, "agreement": {"on_the_sign": "they agree", "spread_eV": 0.35, "spread_as_percent_of_the_mean_size": 34}}, "explaining_quantities": {"about": "These are for the first supercell, and the charges that came out stable, except those whose energy is only an estimate. Each functional relaxes from the last one's structure, and stops once it's predicted to gain under 8 meV more (16 in r²SCAN, after its first step), so distances may be a few hundredths of an Å off its own minimum, or still the last one's. One k-point can split bonds that should be equal, by as much as 6% for a soft centre in a narrow gap, and so a splitting of that size doesn't show a real distortion. A guest's move off its site may be false too. Orbitals are Kohn–Sham ones at the supercell's one k-point, which misses the band edges, and count from that functional's own valence-band top with no correction for the cell's charge, so they aren't transition levels. The nearest atoms needn't all be bonded.", "host_band_edges_on_r²SCAN's_structure_with_the_mean_potentials_aligned": {"r²SCAN": {"valence_band_top_eV": 0.0, "conduction_band_bottom_eV": 2.19}, "HSE06": {"valence_band_top_eV": -0.63, "conduction_band_bottom_eV": 2.75}}, "r²SCAN": {"moments_and_shares": "within VASP's atomic spheres", "by_charge": {"+1": {"nearest_atoms_Å": {"O": [0.98, 2.06, 2.21, 2.23]}, "largest_move_of_a_host_atom_Å": 0.21, "the_cell's_moment_μB": 0, "highest_filled_orbital": {"eV": -0.18, "percent_on_the_guest": 0}, "lowest_empty_orbital": {"eV": 2.41, "percent_on_the_guest": 0}}, "0": {"nearest_atoms_Å": {"O": [0.98, 2.07, 2.21, 2.24]}, "largest_move_of_a_host_atom_Å": 0.21, "percent_of_the_trapped_carrier_on_the_guest": 0}}}, "HSE06": {"moments_and_shares": "Hirshfeld's and Voronoi's, in our DFT code", "by_charge": {"+1": {"nearest_atoms_Å": {"O": [0.97, 2.1, 2.22, 2.23]}, "largest_move_of_a_host_atom_Å": 0.22, "the_cell's_moment_μB": 0, "highest_filled_orbital": {"eV": -0.18, "percent_on_the_guest": 0}, "lowest_empty_orbital": {"eV": 3.62, "percent_on_the_guest": 0}}, "0": {"nearest_atoms_Å": {"O": [0.97, 2.1, 2.21, 2.24]}, "largest_move_of_a_host_atom_Å": 0.23, "the_cell's_moment_μB": 1, "moment_on_the_guest_μB": 0.0, "highest_filled_orbital": {"eV": 2.19, "percent_on_the_guest": 0}, "lowest_empty_orbital": {"eV": 3.56, "percent_on_the_guest": 0}}}}, "DD-RSH-CAM": {"moments_and_shares": "Hirshfeld's and Voronoi's, in our DFT code", "by_charge": {"+1": {"nearest_atoms_Å": {"O": [0.97, 2.13, 2.22, 2.23]}, "largest_move_of_a_host_atom_Å": 0.22, "the_cell's_moment_μB": 0, "highest_filled_orbital": {"eV": -0.2, "percent_on_the_guest": 0}, "lowest_empty_orbital": {"eV": 4.31, "percent_on_the_guest": 0}}, "0": {"nearest_atoms_Å": {"O": [0.96, 2.12, 2.21, 2.24]}, "largest_move_of_a_host_atom_Å": 0.22, "the_cell's_moment_μB": 1, "moment_on_the_guest_μB": 0.0, "highest_filled_orbital": {"eV": 1.78, "percent_on_the_guest": 0}, "lowest_empty_orbital": {"eV": 4.23, "percent_on_the_guest": 0}}}}}, "structure": {"host": {"relaxed_in": "r²SCAN", "relaxed_by": "our DFT code", "cell": {"a": 4.596, "c": 2.953}, "sites": [["Ti", "2a", 0, 0, 0], ["O", "4f", 0.3046, 0.3046, 0]], "starting_structure": "a measured one from the Crystallography Open Database"}, "defect_in_r²SCAN": {"supercell_vectors_Å": [[9.193, 0.0, -2.953], [0.0, 4.596, -8.859], [4.596, 9.193, 0.0]], "the_16_nearest_atoms_from_the_guest_by_charge_Å": {"+1": [["O", -0.62, 0.76, -0.01], ["O", 1.02, -1.79, -0.02], ["O", 1.6, 0.46, 1.45], ["O", 1.6, 0.46, -1.49], ["O", -1.25, -1.38, 1.46], ["Ti", -2.32, -0.5, -0.02], ["O", -1.25, -1.38, -1.49], ["Ti", 0.21, 1.96, 1.53], ["Ti", 0.23, 1.94, -1.56], ["Ti", 2.58, -0.44, -0.01], ["O", 1.07, 2.75, -0.02], ["Ti", 0.16, -2.72, 1.44], ["Ti", 0.15, -2.7, -1.5], ["O", -0.7, 0.94, 2.93], ["O", -0.7, 0.94, -2.97], ["O", -3.02, 0.45, 1.46]], "0": [["O", -0.61, 0.77, 0.0], ["O", 1.04, -1.78, 0.01], ["O", 1.6, 0.46, -1.45], ["O", 1.61, 0.46, 1.49], ["O", -1.24, -1.37, -1.45], ["Ti", -2.32, -0.5, 0.01], ["O", -1.25, -1.38, 1.48], ["Ti", 0.24, 1.95, -1.52], ["Ti", 0.2, 1.9, 1.62], ["Ti", 2.58, -0.45, 0.02], ["O", 1.08, 2.76, 0.01], ["Ti", 0.16, -2.71, -1.45], ["Ti", 0.16, -2.74, 1.47], ["O", -0.69, 0.95, -2.93], ["O", -0.74, 0.9, 2.95], ["O", -3.01, 0.47, -1.46]]}}}, "notes": {"on all the methods": ["Charges from +1 to −1 were calculated, in a supercell of 78 atoms whose images lie 9.7 Å apart. There, at one mean-value k-point, away from Γ, VASP relaxed 16 defect structures with PBEsol, and then, with r²SCAN, the best at each charge that the defect held. A relaxation stops, often at its first step in the second functional, once it is predicted to gain under 4 meV more in the first or 8 meV in the second (16 after its first step), and that gain is counted. One that runs out of steps may have up to 50 meV left. The size correction (after Kumagai and Oba) uses a static permittivity of over 200. Of the structures in PBEsol, 4 began from random places, at a charge of +1. Where PBEsol left other forms near the best there, the lowest few were relaxed in r²SCAN too. Last, one in PBEsol began from the best structure of a nearby charge. That stage found no clearly lower state that is counted.", "Only the nearest neighbours are listed, so longer bonds may be left out.", "Every value leaves out spin–orbit coupling, which in r²SCAN hardly changes the host's gap.", "The host was relaxed with its symmetry kept. On a coarser k-mesh that both codes took, VASP's gap with the supercell's PAW files differs from our DFT code's in HSE06 by −0.077 eV (−2.3%), and in DD-RSH-CAM by −0.083 eV (−2.1%). The conduction-band bottom is set by our DFT code's gap, so depths below it from VASP's cells would change by as much against VASP's own.", "DD-RSH-CAM's share of exact exchange comes from the electronic permittivity in r²SCAN, and wasn't made self-consistent. Fitted to the screening in the random-phase approximation on r²SCAN's bands, its inverse range is 1.44 Å⁻¹.", "The search can still miss a lower structure. In 91 settled defects of a random sample, twelve further random starting structures at each charge that they held lowered the least energy at some Fermi level by over 0.1 eV in 11, in r²SCAN's first supercell. The median of those falls was 0.4 eV (17% of the gap), and the largest 1.9 eV. Counting unstable charges too, 27 of 424 states fell by over 0.1 eV. This record's values include no such further random structures.", "To scale any error here, 0.1 eV is 3% of this crystal's gap in HSE06. The tests and other runs of ours that the methods' notes cite mostly used earlier builds of the programs."], "on r²SCAN": ["Aligned by the mean electrostatic potential, HSE06's valence-band top lies 0.63 eV below r²SCAN's, and its conduction-band bottom 0.56 eV above r²SCAN's, whose gap is 2.19 eV with the supercell's settings. Unless it is said below, a deep level stays put while those edges move, so its depth changes by that edge's shift.", "With r²SCAN, VASP also relaxed the states that are stable or nearly so in a larger supercell, of 192 atoms whose images lie 13.0 Å apart, and corrected them likewise. That changed their energies by −0.01 eV at +1 and −0.01 eV at 0 with the electron trapped. The results include those changes, while the structures and the relaxation that follows a capture are the first cell's. Any other charge takes the change of the nearest one that was repeated without a trapped carrier. Counting from the valence-band top, the first cell alone gave (+1/0) at 3.22 eV.", "At the level (+1/0) the electron is localised on a pair of Ti that were 2.95 Å apart. Its energy is taken from the orbital that it fills, in the distorted cell with that orbital empty, since r²SCAN would spread it out, and moves with the conduction-band bottom from r²SCAN to HSE06. It isn't known whether the defect can turn negative, since no starting structure put a second electron into the first one's distortion.", "At a charge of +1, it has 1 O at 0.98 Å. At a charge of 0 the defect has the localised electron. It is shared by two Ti, which close from 2.95 to 2.80 Å and hold 51% and 23% of its orbital.", "At a charge of 0 the defect can capture a hole from the valence-band top, which frees 3.21 eV. The atoms then move, by 1.6 amu^½ Å in mass-weighted distance, and give 0.66 eV to phonons, so the emission peaks at 2.55 eV. Of that relaxation, 0.26 eV is the correction for the cell's size, mostly for the ions' polarisation beyond it. The motion and its forces are only those within the cell. By the forces that set off that motion, the phonons' mean energy is 83 meV, and so the Huang–Rhys factor is 8.0. That makes the band 0.55 eV wide at half its height in the cold, and 0.58 eV at 300 K. The two states' parabolas cross 2.5 eV up, which is the classical barrier to capture without light. Any error in HSE06's gap passes into these energies. Stiff modes rule the phonons' mean energy, so the Huang–Rhys factor is a lower bound. In our tests of an earlier version of this method in GaN, emission peaks were 0.15 to 0.9 eV too low, or 4 to 26% of its gap.", "With the Fermi level at the valence-band top, the formation energy is 5.82 eV at a charge of −1. By these runs that charge is never stable, and in a larger cell the defect may not keep it.", "H₂ is taken as no richer than at 1000 K and 1 bar, and all else is at 0 K. With the Fermi level less than 1.96 eV above the valence-band top its energy is below zero, so it would form until it had pushed the Fermi level back.", "In such a compound of Ti, HSE06's gap may be too wide as well as too narrow, and the levels' depths err with it. The edges' error also passes into the formation energies of charged states, and of those with a shallow or localised carrier.", "The chemical potentials rest on energies at 0 K in r²SCAN, by our DFT code, of the elements, the host and any competing phases, each relaxed within its symmetry and searched for lower magnetic states in small cells. Those phases were picked from lists of known and predicted crystals by earlier calculations and learned potentials' estimates, so one may have been missed. Unmeasured cells that seem to be only the host with a little of the guest weren't counted."], "on HSE06": ["Our DFT code then relaxed the perfect cell and three of the defect's structures in HSE06, on the same lattice. The perfect cell's atoms moved by up to 0.02 Å, which gained 0.06 eV, and the defect's structures were given the same moves beforehand. The valence-band top and the gap of 3.42 eV are HSE06's by our DFT code for the crystal's own cell, whose atoms were relaxed likewise, but on a k-mesh and with its symmetry kept. That widened the gap by 0.04 eV.", "At each structure's end our DFT code searched for a lower electronic state, with the net spin free. The atoms were held in that search, so it can miss a state that is lower only once they have moved. For the states that count it found none more than 0.03 eV lower.", "With r²SCAN, VASP also relaxed the states that are stable or nearly so in a larger supercell, of 192 atoms whose images lie 13.0 Å apart, and corrected them likewise. That changed their energies by −0.01 eV at +1 and −0.01 eV at 0. HSE06 wasn't run in that cell, and its energies at those charges are given the same changes. Any other charge takes the change of the nearest one that was repeated without a trapped carrier. Where its own electron is spread and not trapped, that state takes the change of the one without it.", "As the Fermi level rises through the gap, the defect's charge goes from +1 to 0. (+1/0) lies 3.18 eV above the valence-band top and 0.24 eV below the conduction-band bottom. No negative state was found to be stable in the gap (but no starting structure put a second electron into the first one's distortion).", "Counting from the valence-band top, the study from r²SCAN's energies, in HSE06's gap of 3.38 eV on r²SCAN's structure, has (+1/0) at 3.21 eV. That study's energy at a charge of 0 isn't plain r²SCAN's, whose self-interaction tends to spread a carrier. The trapped electron's energy is taken from its orbital, as calculated in the same structure without that carrier.", "At a charge of +1, it has 1 O at 0.97 Å. At a charge of 0, with one unpaired electron and 72% of the atoms' spin on one Ti, it has 1 O at 0.97 Å.", "The defect's own relaxation in HSE06 gained 0.04 eV at +1, 0.11 eV at 0 and 0.04 eV at −1.", "From H₂ gas at 1000 K and 1 bar, whatever else that would form, H⁺ costs −2.21 eV with the Fermi level at the valence-band top.", "At a charge of 0 the defect can capture a hole from the valence-band top, which frees 3.18 eV. The atoms then move, by 1.6 amu^½ Å in mass-weighted distance, and give 0.80 eV to phonons, so the emission peaks at 2.37 eV. Of that relaxation, 0.16 eV is the correction for the cell's size, mostly for the ions' polarisation beyond it. The motion and its forces are only those within the cell. By the forces that set off that motion, the phonons' mean energy is 81 meV, and so the Huang–Rhys factor is 9.9. That makes the band 0.60 eV wide at half its height in the cold, and 0.63 eV at 300 K. The two states' parabolas cross 1.8 eV up, which is the classical barrier to capture without light. Any error in HSE06's gap passes into these energies. Stiff modes rule the phonons' mean energy, so the Huang–Rhys factor is a lower bound. This hybrid's light, as it's calculated here, wasn't checked against measurement.", "In such a compound of Ti, HSE06's gap may be too wide as well as too narrow, and the levels' depths err with it."], "on DD-RSH-CAM": ["Our DFT code then relaxed the perfect cell and three of the defect's structures in DD-RSH-CAM, on the same lattice. The perfect cell's atoms moved by up to 0.02 Å, which gained 0.12 eV, and the defect's structures were given the same moves beforehand. The valence-band top and the gap of 4.12 eV are DD-RSH-CAM's by our DFT code for the crystal's own cell, whose atoms were relaxed likewise, but on a k-mesh and with its symmetry kept. That widened the gap by 0.07 eV. DD-RSH-CAM's share of exact exchange falls from 100% at short range to 14% at long range, which is the inverse of the crystal's electronic permittivity, and is half way between at 0.3 Å. Where a band edge is made of d levels whose shell isn't full, DD-RSH-CAM's gap can be far too wide: by 1 to 3 eV in the monoxides from MnO to NiO (Liu et al., 2020, J. Phys.: Condens. Matter 32, 015502). In our tests it is 0.7 eV too wide in TiO₂, whose shell is empty, and in LiCoO₂, whose cobalt has no moment, it is 6.5 eV where HSE06 gives 4.2.", "At each structure's end our DFT code searched for a lower electronic state, with the net spin free. The atoms were held in that search, so it can miss a state that is lower only once they have moved. For the states that count it found none more than 0.03 eV lower.", "With r²SCAN, VASP also relaxed the states that are stable or nearly so in a larger supercell, of 192 atoms whose images lie 13.0 Å apart, and corrected them likewise. That changed their energies by −0.01 eV at +1 and −0.01 eV at 0. DD-RSH-CAM wasn't run in that cell, and its energies at those charges are given the same changes. Any other charge takes the change of the nearest one that was repeated without a trapped carrier. Where its own electron is spread and not trapped, that state takes the change of the one without it.", "As the Fermi level rises through the gap, the defect's charge goes from +1 to 0. (+1/0) lies 3.40 eV above the valence-band top and 0.72 eV below the conduction-band bottom. No negative state was found to be stable in the gap (but no starting structure put a second electron into the first one's distortion).", "Counting from the valence-band top, the study from r²SCAN's energies, in HSE06's gap of 3.4 eV, has (+1/0) at 3.21 eV. That puts (+1/0) 0.16 eV below HSE06's conduction-band bottom. That study's energy at a charge of 0 isn't plain r²SCAN's, whose self-interaction tends to spread a carrier. The trapped electron's energy is taken from its orbital, as calculated in the same structure without that carrier.", "At a charge of +1, it has 1 O at 0.97 Å. At a charge of 0, with one unpaired electron and 80% of the atoms' spin on one Ti, it has 1 O at 0.96 Å.", "The defect's own relaxation in DD-RSH-CAM gained 0.04 eV at +1, 0.22 eV at 0 and 0.04 eV at −1.", "From H₂ gas at 1000 K and 1 bar, whatever else that would form, H⁺ costs −2.64 eV with the Fermi level at the valence-band top.", "At a charge of 0 the defect can capture a hole from the valence-band top, which frees 3.40 eV. The atoms then move, by 1.5 amu^½ Å in mass-weighted distance, and give 0.94 eV to phonons, so the emission peaks at 2.46 eV. Of that relaxation, 0.14 eV is the correction for the cell's size, mostly for the ions' polarisation beyond it. The motion and its forces are only those within the cell. By the forces that set off that motion, the phonons' mean energy is 83 meV, and so the Huang–Rhys factor is 11. That makes the band 0.66 eV wide at half its height in the cold, and 0.68 eV at 300 K. The two states' parabolas cross 1.6 eV up, which is the classical barrier to capture without light. Any error in DD-RSH-CAM's gap passes into these energies. Stiff modes rule the phonons' mean energy, so the Huang–Rhys factor is a lower bound. This hybrid's light, as it's calculated here, wasn't checked against measurement."]}, "run_times": ["HSE06 single point, with a search for lower states, in our DFT code, 2 runs (78 to 79 atoms): 10 to 18 s each on one H200.", "HSE06 relaxation, with a search for lower states, in our DFT code, 4 runs (78 to 79 atoms): 19 to 29 s each on one H200.", "HSE06 band edges of the host in our DFT code (6 atoms): 11 s on 16 vCPUs (AMD EPYC).", "HSE06 relaxation of the host's own cell in our DFT code (6 atoms): 34 s on 8 vCPUs (Intel Xeon).", "HSE06 band edges of the host in our DFT code (6 atoms): 11 s on 8 vCPUs (AMD EPYC).", "DD-RSH-CAM single point, with a search for lower states, in our DFT code, 2 runs (78 to 79 atoms): 15 to 24 s each on one H200.", "DD-RSH-CAM relaxation, with a search for lower states, in our DFT code, 4 runs (78 to 79 atoms): 18 to 72 s each on one H200.", "DD-RSH-CAM band edges of the host in our DFT code (6 atoms): 13 s on 16 vCPUs (AMD EPYC).", "DD-RSH-CAM relaxation of the host's own cell in our DFT code (6 atoms): 21 s on 8 vCPUs (AMD EPYC).", "DD-RSH-CAM band edges of the host in our DFT code (6 atoms): 43 s on 8 vCPUs (Intel Xeon).", "HSE06 single point of a reference in our DFT code (2 atoms): 5 s on 8 vCPUs (AMD EPYC).", "DD-RSH-CAM single point of a reference in our DFT code (2 atoms): 5 s on 8 vCPUs (AMD EPYC).", "r²SCAN single point, with a search for lower states, in our DFT code, 3 runs (78 to 79 atoms): 33 s each on 8 vCPUs (AMD EPYC).", "r²SCAN single point of a reference in our DFT code (2 atoms): 4 s on 8 vCPUs (AMD EPYC)."]}